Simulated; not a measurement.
{"series": "Hf0.5Zr0.5O2 with 2 Y on cation sites and 1 anion vacancy, in a cell of 32 formula units, as a (001) film", "what_changes": "the strain", "about": "These values are gathered from the members' own records, and the series may have further members that aren't given here. A pair of members is compared in the methods that have both. The methods disagree on it if two put it in opposite orders, each by more than any stated margin, and it's otherwise too close to tell if one is within that margin. Signs are counted likewise. A percentage is null where the mean size is within the margin. Agreement between methods doesn't show that they're right.", "quantities": [{"quantity": "the monoclinic (P2₁/c) phase's energy over that of the polar phase in the film's named orientation, in meV per formula unit", "methods_and_checks": ["DFT, from structures that the learned potential PET-MAD proposed. Each semilocal functional has its own relaxations, and any other method is a single point on those of r²SCAN+rVV10. A film is a bulk cell, strained from its own composition's stress-free polar phase. This phase takes its lowest orientation on that plane in r²SCAN+rVV10, while the polar one that it's set against isn't turned. The other methods mostly keep that orientation, which needn't be their lowest. The nearest checks against measurements follow, for r²SCAN+rVV10. The tetragonal phase's energy over the monoclinic's at 0 K, against the heats of that change in hot HfO2 and ZrO2: 28% too high on 2 values (mark 30%); the change is 98% off. This missed our marks. Whether the dopants with which one lab found a high remanent polarisation (Y, La, Sr, Ba, Nd, Sm and Er) favour polar over monoclinic HfO2, at 6.25%, more than those with a low one (Al, Ga, In, Mg, Co and Ni): 42 of 42 pairs go the right way. This met our marks. The order within either group wasn't tested. Which way HfO2's phases move with more Y, Sr, Ba, Mg or Ce, against experiment: 5 of 6 go the right way. This met our marks. The wrong one is Mg's."], "members": [{"member": "-3%", "r²SCAN+rVV10": -11.1, "r²SCAN": -28.5, "PBEsol": -27.2, "LDA": -12.5, "HSE06": -35.7}, {"member": "-2%", "r²SCAN+rVV10": -12.2, "r²SCAN": -28.9, "PBEsol": -28.8, "LDA": -14.6, "HSE06": -36.9}, {"member": "-1%", "r²SCAN+rVV10": -15.2, "r²SCAN": -31.2, "PBEsol": -32.2, "LDA": -18.8, "HSE06": -39.8}, {"member": "0%", "r²SCAN+rVV10": -19.9, "r²SCAN": -35.0, "PBEsol": -37.2, "LDA": -24.8, "HSE06": -44.3}, {"member": "1%", "r²SCAN+rVV10": -25.6, "r²SCAN": -39.7, "PBEsol": -43.3, "LDA": -32.2, "HSE06": -49.5}, {"member": "2%", "r²SCAN+rVV10": -60.3, "r²SCAN": -77.5, "PBEsol": -77.2, "LDA": -65.3, "HSE06": -88.4}, {"member": "3%", "note": "The polar phase isn't kept in r²SCAN.", "r²SCAN+rVV10": -93.0, "PBEsol": -109.0, "LDA": -100.4, "HSE06": -117.8}], "agreement": {"margin": 2.0, "all methods": {"on_each_member's_sign": {"agree": 7, "disagree": 0}, "on_each_pair's_order": {"agree": 20, "disagree": 0, "too_close_to_tell": 1}}, "PBEsol against r²SCAN+rVV10": {"on_each_member's_sign": {"agree": 7, "disagree": 0}, "on_each_pair's_order": {"agree": 20, "disagree": 0, "too_close_to_tell": 1}, "mean_difference": -16.8, "mean_absolute_difference_as_percent_of_the_mean_size": 49.6, "mean_absolute_difference_in_changes_between_members_as_percent_of_their_mean_size": 2.2}, "LDA against r²SCAN+rVV10": {"on_each_member's_sign": {"agree": 7, "disagree": 0}, "on_each_pair's_order": {"agree": 20, "disagree": 0, "too_close_to_tell": 1}, "mean_difference": -4.47, "mean_absolute_difference_as_percent_of_the_mean_size": 13.2, "mean_absolute_difference_in_changes_between_members_as_percent_of_their_mean_size": 7.9}, "HSE06 against r²SCAN+rVV10": {"on_each_member's_sign": {"agree": 7, "disagree": 0}, "on_each_pair's_order": {"agree": 20, "disagree": 0, "too_close_to_tell": 1}, "mean_difference": -25.0, "mean_absolute_difference_as_percent_of_the_mean_size": 73.8, "mean_absolute_difference_in_changes_between_members_as_percent_of_their_mean_size": 3.8}, "r²SCAN against r²SCAN+rVV10": {"on_each_member's_sign": {"agree": 6, "disagree": 0}, "on_each_pair's_order": {"agree": 14, "disagree": 0, "too_close_to_tell": 1}, "mean_difference": -16.1, "mean_absolute_difference_as_percent_of_the_mean_size": 66.9, "mean_absolute_difference_in_changes_between_members_as_percent_of_their_mean_size": 8.1}}}, {"quantity": "the tetragonal (P4₂/nmc) phase's energy over that of the polar phase in the film's named orientation, in meV per formula unit", "methods_and_checks": ["DFT, from structures that the learned potential PET-MAD proposed. Each semilocal functional has its own relaxations, and any other method is a single point on those of r²SCAN+rVV10. A film is a bulk cell, strained from its own composition's stress-free polar phase. This phase takes its lowest orientation on that plane in r²SCAN+rVV10, while the polar one that it's set against isn't turned. The other methods mostly keep that orientation, which needn't be their lowest. The nearest checks against measurements follow, for r²SCAN+rVV10. The tetragonal phase's energy over the monoclinic's at 0 K, against the heats of that change in hot HfO2 and ZrO2: 28% too high on 2 values (mark 30%); the change is 98% off. This missed our marks. Whether the dopants with which one lab found a high remanent polarisation (Y, La, Sr, Ba, Nd, Sm and Er) favour polar over monoclinic HfO2, at 6.25%, more than those with a low one (Al, Ga, In, Mg, Co and Ni): 42 of 42 pairs go the right way. This met our marks. The order within either group wasn't tested. Which way HfO2's phases move with more Y, Sr, Ba, Mg or Ce, against experiment: 5 of 6 go the right way. This met our marks. The wrong one is Mg's."], "members": [{"member": "-3%", "r²SCAN+rVV10": -10.6, "r²SCAN": -4.9, "PBEsol": -11.5, "LDA": -29.8, "HSE06": -12.0}, {"member": "-2%", "r²SCAN+rVV10": 9.7, "r²SCAN": 16.4, "PBEsol": 7.7, "LDA": -11.2, "HSE06": 11.0}, {"member": "-1%", "r²SCAN+rVV10": 20.6, "r²SCAN": 25.7, "PBEsol": 19.3, "LDA": 4.3, "HSE06": 22.4}, {"member": "0%", "note": "Its own record lists a doubt. The cell that is listed as tetragonal is so only on average. It has distorted with the cell's own period, and only 46% of the Hf and Zr that could have eight bonds keep them. An undistorted tetragonal phase would lie higher.", "r²SCAN+rVV10": 28.2, "r²SCAN": 29.3, "PBEsol": 26.7, "LDA": 19.3, "HSE06": 28.5}, {"member": "1%", "note": "Its own record lists a doubt. The cell that is listed as tetragonal is so only on average. It has distorted with the cell's own period, and only 38% of the Hf and Zr that could have eight bonds keep them. An undistorted tetragonal phase would lie higher.", "r²SCAN+rVV10": 31.3, "r²SCAN": 30.3, "PBEsol": 29.7, "LDA": 26.9, "HSE06": 29.9}, {"member": "2%", "note": "Its own record lists a doubt. The cell that is listed as tetragonal is so only on average. It has distorted with the cell's own period, and only 0% of the Hf and Zr that could have eight bonds keep them. An undistorted tetragonal phase would lie higher. In PBEsol, the tetragonal phase distorted past our own limits for counting it as that phase. In LDA, the tetragonal phase distorted past our own limits for counting it as that phase.", "r²SCAN+rVV10": -13.8, "r²SCAN": -31.3, "HSE06": -41.0}, {"member": "3%", "note": "The polar phase isn't kept in r²SCAN. Its own record lists a doubt. The cell that is listed as tetragonal is so only on average. It has distorted with the cell's own period, and only 4% of the Hf and Zr that could have eight bonds keep them. An undistorted tetragonal phase would lie higher.", "r²SCAN+rVV10": 0.7, "PBEsol": -6.5, "LDA": 6.0, "HSE06": -17.0}], "agreement": {"margin": 2.0, "all methods": {"on_each_member's_sign": {"agree": 5, "disagree": 2}, "on_each_pair's_order": {"agree": 17, "disagree": 2, "too_close_to_tell": 2}}, "HSE06 against r²SCAN+rVV10": {"on_each_member's_sign": {"agree": 6, "disagree": 0, "too_close_to_tell": 1}, "on_each_pair's_order": {"agree": 19, "disagree": 1, "too_close_to_tell": 1}, "mean_difference": -6.33, "mean_absolute_difference_as_percent_of_the_mean_size": 44.5, "mean_absolute_difference_in_changes_between_members_as_percent_of_their_mean_size": 54.4}, "r²SCAN against r²SCAN+rVV10": {"on_each_member's_sign": {"agree": 6, "disagree": 0}, "on_each_pair's_order": {"agree": 14, "disagree": 0, "too_close_to_tell": 1}, "mean_difference": 0.0167, "mean_absolute_difference_as_percent_of_the_mean_size": 32.5, "mean_absolute_difference_in_changes_between_members_as_percent_of_their_mean_size": 41.1}, "PBEsol against r²SCAN+rVV10": {"on_each_member's_sign": {"agree": 5, "disagree": 0, "too_close_to_tell": 1}, "on_each_pair's_order": {"agree": 15, "disagree": 0}, "mean_difference": -2.42, "mean_absolute_difference_as_percent_of_the_mean_size": 14.3, "mean_absolute_difference_in_changes_between_members_as_percent_of_their_mean_size": 11.1}, "LDA against r²SCAN+rVV10": {"on_each_member's_sign": {"agree": 4, "disagree": 1, "too_close_to_tell": 1}, "on_each_pair's_order": {"agree": 13, "disagree": 1, "too_close_to_tell": 1}, "mean_difference": -10.7, "mean_absolute_difference_as_percent_of_the_mean_size": 74.2, "mean_absolute_difference_in_changes_between_members_as_percent_of_their_mean_size": 60.3}}}, {"quantity": "the best-oriented polar phase's energy over that of the polar phase in the film's named orientation, in meV per formula unit", "methods_and_checks": ["DFT, from structures that the learned potential PET-MAD proposed. Each semilocal functional has its own relaxations, and any other method is a single point on those of r²SCAN+rVV10. A film is a bulk cell, strained from its own composition's stress-free polar phase. This phase takes its lowest orientation on that plane in r²SCAN+rVV10, while the polar one that it's set against isn't turned. The other methods mostly keep that orientation, which needn't be their lowest. The nearest checks against measurements follow, for r²SCAN+rVV10. The tetragonal phase's energy over the monoclinic's at 0 K, against the heats of that change in hot HfO2 and ZrO2: 28% too high on 2 values (mark 30%); the change is 98% off. This missed our marks. Whether the dopants with which one lab found a high remanent polarisation (Y, La, Sr, Ba, Nd, Sm and Er) favour polar over monoclinic HfO2, at 6.25%, more than those with a low one (Al, Ga, In, Mg, Co and Ni): 42 of 42 pairs go the right way. This met our marks. The order within either group wasn't tested. Which way HfO2's phases move with more Y, Sr, Ba, Mg or Ce, against experiment: 5 of 6 go the right way. This met our marks. The wrong one is Mg's."], "members": [{"member": "-3%", "r²SCAN+rVV10": -62.5, "r²SCAN": -60.2, "PBEsol": -59.2, "LDA": -62.3, "HSE06": -63.6}, {"member": "-2%", "r²SCAN+rVV10": -24.6, "r²SCAN": -23.4, "PBEsol": -23.4, "LDA": -25.1, "HSE06": -27.4}, {"member": "-1%", "r²SCAN+rVV10": 0.0, "r²SCAN": 0.0, "PBEsol": 0.0, "LDA": 0.0, "HSE06": 0.0}, {"member": "0%", "r²SCAN+rVV10": 0.0, "r²SCAN": 0.0, "PBEsol": 0.0, "LDA": 0.0, "HSE06": 0.0}, {"member": "1%", "r²SCAN+rVV10": -5.5, "r²SCAN": -5.4, "PBEsol": -5.2, "LDA": -5.1, "HSE06": -4.4}, {"member": "2%", "r²SCAN+rVV10": -14.6, "r²SCAN": -14.5, "PBEsol": -13.5, "LDA": -13.3, "HSE06": -13.5}, {"member": "3%", "note": "The polar phase isn't kept in r²SCAN.", "r²SCAN+rVV10": -25.0, "PBEsol": -23.2, "LDA": -23.3, "HSE06": -23.8}], "agreement": {"margin": 2.0, "all methods": {"on_each_member's_sign": {"agree": 5, "disagree": 0, "too_close_to_tell": 2}, "on_each_pair's_order": {"agree": 19, "disagree": 0, "too_close_to_tell": 2}}, "PBEsol against r²SCAN+rVV10": {"on_each_member's_sign": {"agree": 5, "disagree": 0, "too_close_to_tell": 2}, "on_each_pair's_order": {"agree": 19, "disagree": 0, "too_close_to_tell": 2}, "mean_difference": 1.1, "mean_absolute_difference_as_percent_of_the_mean_size": 5.8, "mean_absolute_difference_in_changes_between_members_as_percent_of_their_mean_size": 5.6}, "LDA against r²SCAN+rVV10": {"on_each_member's_sign": {"agree": 5, "disagree": 0, "too_close_to_tell": 2}, "on_each_pair's_order": {"agree": 19, "disagree": 0, "too_close_to_tell": 2}, "mean_difference": 0.443, "mean_absolute_difference_as_percent_of_the_mean_size": 3.1, "mean_absolute_difference_in_changes_between_members_as_percent_of_their_mean_size": 3.7}, "HSE06 against r²SCAN+rVV10": {"on_each_member's_sign": {"agree": 5, "disagree": 0, "too_close_to_tell": 2}, "on_each_pair's_order": {"agree": 19, "disagree": 0, "too_close_to_tell": 2}, "mean_difference": -0.0714, "mean_absolute_difference_as_percent_of_the_mean_size": 5.5, "mean_absolute_difference_in_changes_between_members_as_percent_of_their_mean_size": 6.8}, "r²SCAN against r²SCAN+rVV10": {"on_each_member's_sign": {"agree": 4, "disagree": 0, "too_close_to_tell": 2}, "on_each_pair's_order": {"agree": 14, "disagree": 0, "too_close_to_tell": 1}, "mean_difference": 0.617, "mean_absolute_difference_as_percent_of_the_mean_size": 3.5, "mean_absolute_difference_in_changes_between_members_as_percent_of_their_mean_size": 3.8}}}, {"quantity": "the polar phase's gap, in eV", "methods_and_checks": ["DFT, from structures that the learned potential PET-MAD proposed. Each semilocal functional has its own relaxations, and any other method is a single point on those of r²SCAN+rVV10. A film is a bulk cell, strained from its own composition's stress-free polar phase. The gap counts a defect's level. The nearest checks against measurements follow. The HSE06 gap, against a film of Hf0.5Zr0.5O2: 6% too high on 1 value (mark 10%). This met our marks."], "members": [{"member": "-3%", "r²SCAN+rVV10": 3.79, "r²SCAN": 3.87, "PBEsol": 3.38, "LDA": 3.34, "HSE06": 4.9}, {"member": "-2%", "r²SCAN+rVV10": 3.8, "r²SCAN": 3.88, "PBEsol": 3.39, "LDA": 3.36, "HSE06": 4.91}, {"member": "-1%", "r²SCAN+rVV10": 3.8, "r²SCAN": 3.88, "PBEsol": 3.4, "LDA": 3.36, "HSE06": 4.91}, {"member": "0%", "r²SCAN+rVV10": 3.79, "r²SCAN": 3.87, "PBEsol": 3.4, "LDA": 3.36, "HSE06": 4.9}, {"member": "1%", "r²SCAN+rVV10": 3.78, "r²SCAN": 3.86, "PBEsol": 3.39, "LDA": 3.35, "HSE06": 4.89}, {"member": "2%", "r²SCAN+rVV10": 3.77, "r²SCAN": 3.86, "PBEsol": 3.39, "LDA": 3.34, "HSE06": 4.88}, {"member": "3%", "note": "The polar phase isn't kept in r²SCAN.", "r²SCAN+rVV10": 3.78, "PBEsol": 3.41, "LDA": 3.33, "HSE06": 4.89}], "agreement": {"margin": 0.03, "all methods": {"on_each_member's_sign": {"agree": 7, "disagree": 0}, "on_each_pair's_order": {"agree": 0, "disagree": 0, "too_close_to_tell": 21}}, "PBEsol against r²SCAN+rVV10": {"on_each_member's_sign": {"agree": 7, "disagree": 0}, "on_each_pair's_order": {"agree": 0, "disagree": 0, "too_close_to_tell": 21}, "mean_difference": -0.393, "mean_absolute_difference_as_percent_of_the_mean_size": 10.4, "mean_absolute_difference_in_changes_between_members_as_percent_of_their_mean_size": null}, "LDA against r²SCAN+rVV10": {"on_each_member's_sign": {"agree": 7, "disagree": 0}, "on_each_pair's_order": {"agree": 0, "disagree": 0, "too_close_to_tell": 21}, "mean_difference": -0.439, "mean_absolute_difference_as_percent_of_the_mean_size": 11.6, "mean_absolute_difference_in_changes_between_members_as_percent_of_their_mean_size": null}, "HSE06 against r²SCAN+rVV10": {"on_each_member's_sign": {"agree": 7, "disagree": 0}, "on_each_pair's_order": {"agree": 0, "disagree": 0, "too_close_to_tell": 21}, "mean_difference": 1.11, "mean_absolute_difference_as_percent_of_the_mean_size": 29.3, "mean_absolute_difference_in_changes_between_members_as_percent_of_their_mean_size": null}, "r²SCAN against r²SCAN+rVV10": {"on_each_member's_sign": {"agree": 6, "disagree": 0}, "on_each_pair's_order": {"agree": 0, "disagree": 0, "too_close_to_tell": 15}, "mean_difference": 0.0817, "mean_absolute_difference_as_percent_of_the_mean_size": 2.2, "mean_absolute_difference_in_changes_between_members_as_percent_of_their_mean_size": null}}}, {"quantity": "the barrier to uniform reversal by the tetragonal structure, in meV per formula unit", "methods_and_checks": ["DFT, from structures that the learned potential PET-MAD proposed. Each semilocal functional has its own relaxations, and any other method is a single point on those of r²SCAN+rVV10. A film is a bulk cell, strained from its own composition's stress-free polar phase. A barrier is its top over the starting state, so it leaves out the larger climb from any lower structure on the way. Barriers have no measured values. The nearest checks against measurements follow, for r²SCAN+rVV10. The steepest slope of a uniform reversal's energy against its polarisation, on the route where it's least, against the coercive fields along c of (111) HfO2 films with Ce, Y or Zr: 7.7 times as large on 5 values (mark 50%). This missed our marks. Films switch by nuclei and moving walls."], "members": [{"member": "-3%", "r²SCAN+rVV10": 48.3, "r²SCAN": 49.2, "PBEsol": 43.2, "LDA": 35.8, "HSE06": 43.8}, {"member": "-2%", "r²SCAN+rVV10": 44.9, "r²SCAN": 45.4, "PBEsol": 41.2, "LDA": 35.5, "HSE06": 41.6}, {"member": "-1%", "r²SCAN+rVV10": 45.3, "r²SCAN": 46.1, "PBEsol": 42.3, "LDA": 37.5, "HSE06": 42.9}, {"member": "0%", "note": "Its own record lists a doubt. In r²SCAN the band by the tetragonal structure settled on another way than in r²SCAN+rVV10, so its top (61.1 meV per formula unit) isn't counted as this route's barrier.", "r²SCAN+rVV10": 47.5, "PBEsol": 45.4, "LDA": 40.6, "HSE06": 45.8}, {"member": "1%", "note": "Its own record lists a doubt. In r²SCAN the band by the tetragonal structure settled on another way than in r²SCAN+rVV10, so its top (49.5 meV per formula unit) isn't counted as this route's barrier. In PBEsol the band by the tetragonal structure settled on another way than in r²SCAN+rVV10, so its top (48.7 meV per formula unit) isn't counted as this route's barrier.", "r²SCAN+rVV10": 50.1, "LDA": 46.9, "HSE06": 49.7}, {"member": "2%", "note": "Its own record lists a doubt. In r²SCAN the band by the tetragonal structure falls into another phase, and has its top between two forms of that, so its top (38.1 meV per formula unit) isn't counted as this route's barrier. In PBEsol the band by the tetragonal structure falls into another phase, and has its top between two forms of that, so its top (40.0 meV per formula unit) isn't counted as this route's barrier.", "r²SCAN+rVV10": 44.7, "LDA": 45.7, "HSE06": 39.3}, {"member": "3%", "note": "No value, for a reason that its own record gives."}], "agreement": {"margin": 2.0, "all methods": {"on_each_member's_sign": {"agree": 6, "disagree": 0}, "on_each_pair's_order": {"agree": 5, "disagree": 4, "too_close_to_tell": 6}}, "LDA against r²SCAN+rVV10": {"on_each_member's_sign": {"agree": 6, "disagree": 0}, "on_each_pair's_order": {"agree": 5, "disagree": 2, "too_close_to_tell": 8}, "mean_difference": -6.47, "mean_absolute_difference_as_percent_of_the_mean_size": 14.5, "mean_absolute_difference_in_changes_between_members_as_percent_of_their_mean_size": 220.8}, "HSE06 against r²SCAN+rVV10": {"on_each_member's_sign": {"agree": 6, "disagree": 0}, "on_each_pair's_order": {"agree": 9, "disagree": 0, "too_close_to_tell": 6}, "mean_difference": -2.95, "mean_absolute_difference_as_percent_of_the_mean_size": 6.3, "mean_absolute_difference_in_changes_between_members_as_percent_of_their_mean_size": 87.1}, "PBEsol against r²SCAN+rVV10": {"on_each_member's_sign": {"agree": 4, "disagree": 0}, "on_each_pair's_order": {"agree": 2, "disagree": 0, "too_close_to_tell": 4}, "mean_difference": -3.47, "mean_absolute_difference_as_percent_of_the_mean_size": 7.5, "mean_absolute_difference_in_changes_between_members_as_percent_of_their_mean_size": 78.2}, "r²SCAN against r²SCAN+rVV10": {"on_each_member's_sign": {"agree": 3, "disagree": 0}, "on_each_pair's_order": {"agree": 2, "disagree": 0, "too_close_to_tell": 1}, "mean_difference": 0.733, "mean_absolute_difference_as_percent_of_the_mean_size": 1.6, "mean_absolute_difference_in_changes_between_members_as_percent_of_their_mean_size": 11.8}}}, {"quantity": "the barrier to uniform reversal across the cation planes, in meV per formula unit", "methods_and_checks": ["DFT, from structures that the learned potential PET-MAD proposed. Each semilocal functional has its own relaxations, and any other method is a single point on those of r²SCAN+rVV10. A film is a bulk cell, strained from its own composition's stress-free polar phase. A barrier is its top over the starting state, so it leaves out the larger climb from any lower structure on the way. Barriers have no measured values. The nearest checks against measurements follow, for r²SCAN+rVV10. The steepest slope of a uniform reversal's energy against its polarisation, on the route where it's least, against the coercive fields along c of (111) HfO2 films with Ce, Y or Zr: 7.7 times as large on 5 values (mark 50%). This missed our marks. Films switch by nuclei and moving walls."], "members": [{"member": "-3%", "r²SCAN+rVV10": 114.0, "r²SCAN": 123.1, "PBEsol": 113.6, "LDA": 113.5, "HSE06": 135.4}, {"member": "-2%", "note": "Its own record lists a doubt. In LDA the band across the cation planes settled on another way than in r²SCAN+rVV10, so its top (131.4 meV per formula unit) isn't counted as this route's barrier.", "r²SCAN+rVV10": 141.6, "r²SCAN": 146.6, "PBEsol": 143.5, "HSE06": 165.9}, {"member": "-1%", "r²SCAN+rVV10": 146.8, "r²SCAN": 156.3, "PBEsol": 148.4, "LDA": 147.6, "HSE06": 173.5}, {"member": "0%", "r²SCAN+rVV10": 149.7, "r²SCAN": 161.3, "PBEsol": 151.8, "LDA": 149.6, "HSE06": 179.3}, {"member": "1%", "r²SCAN+rVV10": 150.9, "r²SCAN": 165.0, "PBEsol": 152.8, "LDA": 146.7, "HSE06": 183.7}, {"member": "2%", "r²SCAN+rVV10": 152.4, "r²SCAN": 169.8, "PBEsol": 153.8, "LDA": 143.0, "HSE06": 188.9}, {"member": "3%", "note": "The polar phase isn't kept in r²SCAN.", "r²SCAN+rVV10": 156.9, "PBEsol": 157.3, "LDA": 140.7, "HSE06": 198.2}], "agreement": {"margin": 2.0, "all methods": {"on_each_member's_sign": {"agree": 7, "disagree": 0}, "on_each_pair's_order": {"agree": 11, "disagree": 8, "too_close_to_tell": 2}}, "PBEsol against r²SCAN+rVV10": {"on_each_member's_sign": {"agree": 7, "disagree": 0}, "on_each_pair's_order": {"agree": 18, "disagree": 0, "too_close_to_tell": 3}, "mean_difference": 1.27, "mean_absolute_difference_as_percent_of_the_mean_size": 1.0, "mean_absolute_difference_in_changes_between_members_as_percent_of_their_mean_size": 7.1}, "HSE06 against r²SCAN+rVV10": {"on_each_member's_sign": {"agree": 7, "disagree": 0}, "on_each_pair's_order": {"agree": 19, "disagree": 0, "too_close_to_tell": 2}, "mean_difference": 30.4, "mean_absolute_difference_as_percent_of_the_mean_size": 21.0, "mean_absolute_difference_in_changes_between_members_as_percent_of_their_mean_size": 58.4}, "r²SCAN against r²SCAN+rVV10": {"on_each_member's_sign": {"agree": 6, "disagree": 0}, "on_each_pair's_order": {"agree": 13, "disagree": 0, "too_close_to_tell": 2}, "mean_difference": 11.1, "mean_absolute_difference_as_percent_of_the_mean_size": 7.8, "mean_absolute_difference_in_changes_between_members_as_percent_of_their_mean_size": 35.5}, "LDA against r²SCAN+rVV10": {"on_each_member's_sign": {"agree": 6, "disagree": 0}, "on_each_pair's_order": {"agree": 5, "disagree": 6, "too_close_to_tell": 4}, "mean_difference": -4.93, "mean_absolute_difference_as_percent_of_the_mean_size": 3.6, "mean_absolute_difference_in_changes_between_members_as_percent_of_their_mean_size": 50.2}}}, {"quantity": "the barrier on the lowest free path found, in meV per formula unit", "methods_and_checks": ["DFT, from structures that the learned potential PET-MAD proposed. Each semilocal functional has its own relaxations, and any other method is a single point on those of r²SCAN+rVV10. A film is a bulk cell, strained from its own composition's stress-free polar phase. A barrier is its top over the starting state, so it leaves out the larger climb from any lower structure on the way. On a free path the rows of atoms needn't reverse in step, so its barrier depends on the cell's size. The main method is r²SCAN+rVV10. The other methods have only the saddle that is highest in the main one. Barriers have no measured values. The nearest checks against measurements follow, for r²SCAN+rVV10. The steepest slope of a uniform reversal's energy against its polarisation, on the route where it's least, against the coercive fields along c of (111) HfO2 films with Ce, Y or Zr: 7.7 times as large on 5 values (mark 50%). This missed our marks. Films switch by nuclei and moving walls."], "members": [{"member": "-3%", "note": "Its own record lists a doubt. In PET-MAD the free path passes through a structure 32 meV per formula unit below both polar states. The barrier that is given counts from the start, and the climb out of that structure is larger.", "r²SCAN+rVV10": 25.5, "r²SCAN": 24.8, "PBEsol": 24.2, "LDA": 26.4, "HSE06": 26.1}, {"member": "-2%", "note": "Its own record lists a doubt. In PET-MAD the free path passes through a structure 31 meV per formula unit below both polar states. The barrier that is given counts from the start, and the climb out of that structure is larger.", "r²SCAN+rVV10": 29.5, "r²SCAN": 28.8, "PBEsol": 27.6, "LDA": 31.2, "HSE06": 31.4}, {"member": "-1%", "r²SCAN+rVV10": 32.2, "r²SCAN": 31.5, "PBEsol": 29.8, "LDA": 33.2, "HSE06": 33.7}, {"member": "0%", "note": "Its own record lists a doubt. In PET-MAD the free path passes through a structure 35 meV per formula unit below both polar states. The barrier that is given counts from the start, and the climb out of that structure is larger.", "r²SCAN+rVV10": 34.1, "r²SCAN": 33.5, "PBEsol": 31.1, "LDA": 34.0, "HSE06": 35.2}, {"member": "1%", "note": "No value, for a reason that its own record gives."}, {"member": "2%", "note": "Its rows are in step at its top. Its own record lists a doubt. In PET-MAD the free path passes through a structure 58 meV per formula unit below both polar states. The barrier that is given counts from the start, and the climb out of that structure is larger. The structure found as the free path's top lies no higher than an end of its path in HSE06 (5.5 meV per formula unit), so it's no top there, and isn't given as a barrier. ", "r²SCAN": 7.6, "PBEsol": 10.6, "LDA": 17.0}, {"member": "3%", "note": "The polar phase isn't kept in r²SCAN. Its rows are in step at its top. Not every route had a reversed state to search towards. Its own record lists a doubt. In PET-MAD the free path passes through a structure 95 meV per formula unit below both polar states. The barrier that is given counts from the start, and the climb out of that structure is larger. The structure found as the free path's top lies no higher than an end of its path in HSE06 (11.3 meV per formula unit), so it's no top there, and isn't given as a barrier.", "r²SCAN+rVV10": 16.3, "PBEsol": 14.6, "LDA": 19.6}]}, {"quantity": "the polarisation that reverses by the tetragonal structure, in μC/cm²", "methods_and_checks": ["DFT, from structures that the learned potential PET-MAD proposed. Each semilocal functional has its own relaxations, and any other method is a single point on those of r²SCAN+rVV10. A film is a bulk cell, strained from its own composition's stress-free polar phase. The nearest checks against measurements follow, for r²SCAN+rVV10. The polarisation by the tetragonal route, against spontaneous ones inferred from Y-doped HfO2 films: 12% off on 3 values (mark 20%). This met our marks. That polarisation, against √3 times the remanent one of (111) HfO2 films with Ce, Y or Zr: 2.1 times as large on 5 values (mark 20%); the changes are 46% off; 2 of 2 go the right way. This missed our marks. A remanent value counts only the part of a film that is polar and switches."], "members": [{"member": "-3%", "r²SCAN+rVV10": 56.9, "r²SCAN": 55.8, "PBEsol": 57.2, "LDA": 57.5}, {"member": "-2%", "r²SCAN+rVV10": 54.1, "r²SCAN": 52.8, "PBEsol": 54.5, "LDA": 55.3}, {"member": "-1%", "r²SCAN+rVV10": 51.4, "r²SCAN": 50.0, "PBEsol": 51.9, "LDA": 53.2}, {"member": "0%", "r²SCAN+rVV10": 48.6, "r²SCAN": 46.9, "PBEsol": 49.3, "LDA": 51.1}, {"member": "1%", "r²SCAN+rVV10": 45.5, "r²SCAN": 43.5, "PBEsol": 46.3, "LDA": 48.8}, {"member": "2%", "r²SCAN+rVV10": 41.9, "r²SCAN": 39.2, "PBEsol": 42.7, "LDA": 46.1}, {"member": "3%", "note": "The polar phase isn't kept in r²SCAN.", "r²SCAN+rVV10": 37.0, "PBEsol": 37.9, "LDA": 42.5}], "agreement": {"margin": 0.3, "all methods": {"on_each_member's_sign": {"agree": 7, "disagree": 0}, "on_each_pair's_order": {"agree": 21, "disagree": 0}}, "PBEsol against r²SCAN+rVV10": {"on_each_member's_sign": {"agree": 7, "disagree": 0}, "on_each_pair's_order": {"agree": 21, "disagree": 0}, "mean_difference": 0.629, "mean_absolute_difference_as_percent_of_the_mean_size": 1.3, "mean_absolute_difference_in_changes_between_members_as_percent_of_their_mean_size": 3.2}, "LDA against r²SCAN+rVV10": {"on_each_member's_sign": {"agree": 7, "disagree": 0}, "on_each_pair's_order": {"agree": 21, "disagree": 0}, "mean_difference": 2.73, "mean_absolute_difference_as_percent_of_the_mean_size": 5.7, "mean_absolute_difference_in_changes_between_members_as_percent_of_their_mean_size": 24.7}, "r²SCAN against r²SCAN+rVV10": {"on_each_member's_sign": {"agree": 6, "disagree": 0}, "on_each_pair's_order": {"agree": 15, "disagree": 0}, "mean_difference": -1.7, "mean_absolute_difference_as_percent_of_the_mean_size": 3.4, "mean_absolute_difference_in_changes_between_members_as_percent_of_their_mean_size": 10.0}}}, {"quantity": "the polarisation that reverses across the cation planes, in μC/cm²", "methods_and_checks": ["DFT, from structures that the learned potential PET-MAD proposed. Each semilocal functional has its own relaxations, and any other method is a single point on those of r²SCAN+rVV10. A film is a bulk cell, strained from its own composition's stress-free polar phase. The nearest checks against measurements follow, for r²SCAN+rVV10. The polarisation by the tetragonal route, against spontaneous ones inferred from Y-doped HfO2 films: 12% off on 3 values (mark 20%). This met our marks. That polarisation, against √3 times the remanent one of (111) HfO2 films with Ce, Y or Zr: 2.1 times as large on 5 values (mark 20%); the changes are 46% off; 2 of 2 go the right way. This missed our marks. A remanent value counts only the part of a film that is polar and switches."], "members": [{"member": "-3%", "r²SCAN+rVV10": 65.4, "r²SCAN": 66.0, "PBEsol": 65.8, "LDA": 67.1}, {"member": "-2%", "r²SCAN+rVV10": 65.8, "r²SCAN": 66.6, "PBEsol": 66.0, "LDA": 67.0}, {"member": "-1%", "r²SCAN+rVV10": 66.2, "r²SCAN": 67.1, "PBEsol": 66.2, "LDA": 66.7}, {"member": "0%", "r²SCAN+rVV10": 66.7, "r²SCAN": 67.9, "PBEsol": 66.5, "LDA": 66.6}, {"member": "1%", "r²SCAN+rVV10": 67.6, "r²SCAN": 69.1, "PBEsol": 67.3, "LDA": 66.7}, {"member": "2%", "r²SCAN+rVV10": 69.1, "r²SCAN": 71.1, "PBEsol": 68.7, "LDA": 67.1}, {"member": "3%", "note": "The polar phase isn't kept in r²SCAN.", "r²SCAN+rVV10": 71.8, "PBEsol": 71.4, "LDA": 68.5}], "agreement": {"margin": 0.3, "all methods": {"on_each_member's_sign": {"agree": 7, "disagree": 0}, "on_each_pair's_order": {"agree": 9, "disagree": 4, "too_close_to_tell": 8}}, "PBEsol against r²SCAN+rVV10": {"on_each_member's_sign": {"agree": 7, "disagree": 0}, "on_each_pair's_order": {"agree": 18, "disagree": 0, "too_close_to_tell": 3}, "mean_difference": -0.1, "mean_absolute_difference_as_percent_of_the_mean_size": 0.4, "mean_absolute_difference_in_changes_between_members_as_percent_of_their_mean_size": 14.3}, "LDA against r²SCAN+rVV10": {"on_each_member's_sign": {"agree": 7, "disagree": 0}, "on_each_pair's_order": {"agree": 9, "disagree": 4, "too_close_to_tell": 8}, "mean_difference": -0.414, "mean_absolute_difference_as_percent_of_the_mean_size": 2.1, "mean_absolute_difference_in_changes_between_members_as_percent_of_their_mean_size": 83.8}, "r²SCAN against r²SCAN+rVV10": {"on_each_member's_sign": {"agree": 6, "disagree": 0}, "on_each_pair's_order": {"agree": 15, "disagree": 0}, "mean_difference": 1.17, "mean_absolute_difference_as_percent_of_the_mean_size": 1.7, "mean_absolute_difference_in_changes_between_members_as_percent_of_their_mean_size": 38.5}}}]}